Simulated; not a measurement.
{"formula": "Bi4Sb2S9", "space_group": "C2/c", "property": "surface energy and band edges", "of": {"face": "(1 1 -1)", "termination": "half a plane of Bi2S2, with S at 0.43 Å beneath it as cut"}, "method": {"name": "r²SCAN+rVV10 on a slab, with HSE06 for the band edges that are marked so", "program": "dft", "known_error": "In our tests on ten faces, ionisation energies were on average 0.4 eV off in HSE06 and 0.8 in r²SCAN, and up to 1.1 and 1.7 too low (MgO), and seven faces' affinities 0.3 and 0.4 eV off on average, and up to 0.9 and 1.2; the surface energy is untested."}, "notes": ["The cut leaves half of one plane on each side, and a face that ends in a whole plane can have very different values.", "The cut breaks 4.3 Bi–S (2.73 to 2.97 Å) and 1.4 Sb–S (3.02 Å) bonds per nm², besides 4.3 Bi–S (3.13 Å) contacts, for the two new faces together.", "The slab is bare and stoichiometric. A learned potential (PET-OMat) chose its cut and starting positions, from which r²SCAN+rVV10 relaxed it, with its middle held. A reconstruction may have been missed.", "The remaining notes are on the crystal's structure and ground state.", "Without spin–orbit coupling, the gap in r²SCAN+rVV10 of a compound of Pb, Bi or Po can be far wider than the real one, as it is in PbTe and Bi₂Te₃.", "With spin–orbit coupling a gap in r²SCAN+rVV10 is usually too narrow, so it needn't be nearer the real one than the gap without."], "caution": "Some of these results are doubtful; see the notes after them.", "structure": {"cell": {"a": 11.401, "b": 7.698, "c": 18.958, "beta": 88.01}, "sites": [["Bi", "8f", 0.166, 0.0097, 0.4803], ["Bi", "8f", 0.163, 0.0125, 0.6793], ["Sb", "8f", 0.0095, 0.5002, 0.8457], ["S", "4e", 0, 0.7368, 0.25], ["S", "8f", 0.0174, 0.1599, 0.0731], ["S", "8f", 0.1506, 0.3332, 0.2657], ["S", "8f", 0.1582, 0.2522, 0.5791], ["S", "8f", 0.1767, 0.3496, 0.9035]], "relaxed_in": "r²SCAN+rVV10", "starting_structure": "a calculated one from the Alexandria database", "slab": {"atoms": 90, "thickness_A": 18.0, "surface_cell": {"a": 6.88, "b": 20.35, "gamma": 81.2}}}, "values": {"surface_energy_J_per_m2": 0.34, "ionisation_energy_eV": 5.26, "electron_affinity_eV": 3.77, "ionisation_energy_hse06_eV": 5.52, "electron_affinity_hse06_eV": 3.59, "gap_at_face_eV": 1.49, "tensile_surface_stress_averaged_over_directions_N_per_m": -0.1, "outer_atoms_move_out_from_slab_middle_A": {"Bi": -0.2, "S": 0.01}}, "ground_state": {"method": "r²SCAN+rVV10", "program": "dft", "energy_above_hull_meV_per_atom": 75, "magnetic_order": "none"}, "notes_on_the_results": {"notes": ["The values leave out spin–orbit coupling, which takes the crystal's gap from 1.49 to 1.21 eV, and can move both band edges.", "Another cut of this face, which the learned potential puts about as low or lower, wasn't calculated to the end or failed a check.", "The remaining notes are on the crystal's structure and ground state.", "The ground state's band edges weren't searched for again with spin–orbit coupling, so its gap with that may be too wide."]}, "run_times": {"this_property": ["The learned potential PET-OMat, first guess at the structure, which DFT may not use (30 atoms): 8 s on 4 vCPUs (Intel Xeon).", "The learned potential PET-OMat, screening and relaxations of candidate slabs, 4 runs: from 2.3 min (at most 128 atoms, 1 face) to 11 min (at most 128 atoms, 14 faces) on 16 vCPUs (AMD EPYC), summing to 19 min.", "r²SCAN+rVV10 relaxation in a fixed cell (90 atoms, 3 k-points, cell with vacuum, 7 steps): 6 s on one H100 GPU.", "r²SCAN+rVV10 relaxation in a fixed cell, 4 runs (3 k-points, cell with vacuum): from 40 s (60 atoms, 10 steps) to 2.2 min (120 atoms, 5 steps) on 16 vCPUs, summing to 5.4 min.", "r²SCAN+rVV10 single point, 11 runs: from 11 s (60 atoms, 3 k-points, cell with vacuum) to 7.4 min (90 atoms, 24 k-points, cell with vacuum) on 16 vCPUs, summing to 21 min.", "r²SCAN+rVV10 single point, 4 runs: from 16 s (30 atoms, 15 k-points) to 2.1 min (60 atoms, 6 k-points, cell with vacuum) on 4 vCPUs, summing to 3.5 min.", "r²SCAN+rVV10 single point with band energies, 3 runs: from 15 s (30 atoms, 30 k-points, bands at 1 k-point) to 3.9 min (120 atoms, 3 k-points, bands at 11 k-points, cell with vacuum) on 16 vCPUs (Intel Xeon), summing to 7.5 min.", "r²SCAN+rVV10 single point with band energies (30 atoms, 9 k-points, bands at 1 k-point): 45 s on 4 vCPUs (Intel Xeon).", "HSE06 single point with band energies (30 atoms, 16 k-points, bands at 6 k-points): 63 s on 32 vCPUs (AMD EPYC).", "HSE06 single point, 2 runs (2 k-points, cell with vacuum): 78 s (60 atoms) and 8.5 min (90 atoms) on 16 vCPUs.", "Together these used 18 vCPU-hours and 6 s of an H100.", "These runs were for 5 cuts of its faces together."]}}